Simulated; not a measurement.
{"formula": "BaRhAs2", "space_group": "Cmcm", "property": "plasma frequency and Fermi velocity", "method": {"name": "r²SCAN", "program": "The DFT code and BoltzTraP2 26.3.1", "known_error": "In our tests on 28 metals, its plasma frequencies missed the measured ones by 13% in the median and were mostly too high, most of all in the magnets Fe and FeSn, at 1.7 and 2.6 times the measured."}, "notes": ["BoltzTraP2 interpolated the bands from 484 irreducible k-points. The sums over the Fermi surface are at 300 K, without spin–orbit coupling. The plasma frequency is Drude's, unscreened. All electrons are taken to have one mean free path λ, which isn't calculated. Correlations that make electrons heavier are left out."], "structure": {"cell": {"a": 4.656, "b": 17.219, "c": 4.564}, "sites": [["Ba", "4c", 0, 0.1034, 0.25], ["Rh", "4c", 0, 0.3093, 0.25], ["As", "4c", 0, 0.453, 0.25], ["As", "4c", 0, 0.7498, 0.25]], "relaxed_in": "r²SCAN", "starting_structure": "a calculated one from the Alexandria database"}, "values": {"plasma_frequency_eV": 3.54, "rms_fermi_velocity_1e5_m_per_s": 4.92, "resistivity_times_mean_free_path_1e-16_ohm_m2": 20.9, "lowest_plasma_frequency_eV": 2.67, "highest_plasma_frequency_eV": 4.35, "resistivity_times_mean_free_path_along_best_axis_1e-16_ohm_m2": 15.3, "resistivity_times_mean_free_path_along_worst_axis_1e-16_ohm_m2": 31.7}, "ground_state": {"method": "r²SCAN", "program": "dft", "energy_above_hull_meV_per_atom": 50, "magnetic_order": "none"}, "notes_on_the_results": {"notes": ["The plasma frequency is 4.35 eV along a, 3.39 along c and 2.67 along b, with a root mean square of 3.54. On their own k-mesh, these sums have 0.45 states per eV and atom at the Fermi level.", "The resistivity times λ is 15.3 × 10⁻¹⁶ Ω m² along a, 21.3 along c and 31.7 along b, with a harmonic mean of 20.9."]}, "run_times": {"this_property": ["r²SCAN single point with band energies (8 atoms, 280 k-points, bands at 84 k-points): 16 s on 4 vCPUs (AMD EPYC).", "r²SCAN single point with band energies, 4 runs (8 atoms, 280 k-points): from 11 s (bands at 204 k-points) to 21 s (bands at 320 k-points) on 16 vCPUs (AMD EPYC), summing to 65 s.", "BoltzTraP2, band interpolation and Boltzmann transport, 3 runs (8 atoms, 6 bands): from 5 s (84 irreducible k-points) to 5 s (484 irreducible k-points) on 4 vCPUs (AMD EPYC), summing to 15 s.", "Together these used 19 vCPU-minutes."]}}